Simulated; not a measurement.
{"material": "amorphous SiO₂/largely crystalline HfO₂ with an oxide layer of 50% In and 50% Th", "family": "dipole layers between amorphous silica and largely crystalline hafnia", "design": {"dopant": "Th", "codopant": "In", "share": 50}, "added_cations_1e14_per_cm2": {"In": 3.63, "Th": 3.63}, "method": "Learned potentials made this structure. NEP89 quenched the two films, and PET-MAD relaxed them, and then, with every mass set to 25 u, melted the middle of the stack at 5000 K, held it at 3200 K for 4.5 ps, cooled it to 1400 K in 9 ps and then to 100 K, and relaxed it. r²SCAN at 500 eV (PAW, Γ point, dipole correction) then relaxed it for up to 12 steps, towards 0.12 eV/Å. Atoms tagged 0 stayed where the potentials put them, and those tagged 2 moved as one body. The undoped stacks' and crystalline oxides' values were calculated beforehand in the DFT code, with the same PAW files. A threshold shift is the vacuum step of a blank, which is the same stack with a layer of HfO₂, less this stack's.", "check_against_measurements": "This method missed its check: for six elements, differences between mean shifts were 0.32 V off, where 0.25 was allowed and predicting no change gives 0.44. That supports a large change's direction, and not its size. The other quantities are unchecked. No measured shift was compared for In. No measured shift was compared for Th.", "limits": "There is no silicon channel, gate metal or fixed charge, and the layer was put at the interface by hand. The potentials have no explicit long-range electrostatics. PET-MAD's energies favour large dipoles more than r²SCAN's do, so it probably exaggerates differences between layers. The slab's free faces can set its gap. The melt's height is fixed by an assumed volume for each oxide, which the added thickness mostly repeats.", "note": "This is one small glass. Its step scatters from glass to glass by 0.6 to 1.2 V, depending on the layer, so only the mean of many is a prediction. A state's shares are as the DFT code divides it among the atoms, and another division would give other shares.", "zero_of_the_shifts": "The blank only adds HfO₂ to HfO₂, which should shift nothing, yet its vacuum step lies 0.26 ± 0.05 V from that of the stack with no layer, for an unknown cause. So the zero of these shifts is unsure by about that much, and those from the blank were mostly more negative than the measured ones. This layer's mean shift is negative from the blank and positive from the stack with no layer, so the calculation doesn't show which way it moves a threshold.", "threshold_shift_of_all_cells_V": {"mean": -0.2, "standard_error": 0.065, "cells": 126, "mean_from_the_stack_with_no_layer": 0.063}, "r2SCAN": {"vacuum_step_hafnia_less_silica_eV": -1.344, "slab_gap_eV": 3.706, "highest_filled_state_shares": {"O": 0.95, "Si": 0.0, "Hf": 0.05, "In": 0.0, "Th": 0.0}, "lowest_empty_state_shares": {"O": 0.57, "Si": 0.03, "Hf": 0.04, "In": 0.31, "Th": 0.05}, "threshold_shift_V": 0.29, "largest_force_left_eV_per_angstrom": 0.114, "dopants": {"In": {"effective_coordination_number": 4.54, "oxygen_bond_angstrom": 2.095, "share_of_its_oxygens_on_Si": 0.33, "share_of_its_oxygens_on_Hf": 0.56}, "Th": {"effective_coordination_number": 5.21, "oxygen_bond_angstrom": 2.3, "share_of_its_oxygens_on_Si": 0.65, "share_of_its_oxygens_on_Hf": 0.18}}, "Si_O_Si_bridges": 37, "oxygens_on_one_Si": 22, "O_O_bonds": 0}, "structure_from_the_learned_potentials": {"cell_angstrom": [10.5, 10.5, 30.0], "elements": "O Si O O O Si Si Si Si O O Si O O Si O O Si O O O Si O O O O O Si Si Si O O O O O Si O Si O Si O O O Si Si O O O Si Si O O Si O Si O O O O O O Si O O Si O O O O O O Si Hf O O Hf O Hf O Hf O O Hf O Hf O O O O O Hf Hf Hf O O Hf O O O Hf O Hf O Hf O O O O Hf Hf Hf Hf O Hf O O O Hf O O O O O Hf O Hf O O O O Hf O O O O Hf O O O O O Hf O O In In O O Th O In O O O O O O O Th Th O Th O In O O", "tags": "0001011010000111101011011110001101000101110000011001111010000110010101112222112111222211111122212211222211112211122221122121221111122111212222111111111111111111111111", "positions_angstrom": [[9.705, 2.914, 5.542], [5.353, 4.503, 6.953], [2.316, 9.972, 6.066], [5.064, 1.73, 12.455], [0.91, 6.389, 7.882], [9.217, 6.563, 15.312], [2.4, 9.409, 14.106], [0.956, 6.766, 6.283], [6.704, 6.294, 17.243], [6.154, 0.969, 8.148], [7.594, 1.298, 5.98], [10.492, 2.656, 8.692], [0.578, 3.699, 7.597], [7.668, 8.665, 10.303], [4.72, 2.657, 11.211], [1.682, 7.347, 10.306], [1.867, 9.966, 10.544], [9.18, 1.547, 6.318], [5.535, 10.139, 10.26], [6.654, 5.392, 6.573], [4.109, 6.137, 11.604], [1.52, 8.578, 11.358], [1.204, 1.643, 9.07], [6.147, 8.617, 20.863], [5.788, 8.576, 12.242], [1.614, 5.306, 12.274], [10.417, 7.509, 15.892], [7.882, 5.614, 7.579], [3.874, 9.891, 6.603], [2.011, 6.292, 9.068], [3.465, 4.038, 18.368], [6.382, 6.258, 10.174], [5.508, 2.968, 6.436], [0.059, 8.65, 12.011], [10.183, 0.298, 5.969], [0.75, 9.684, 6.532], [4.953, 0.424, 5.9], [7.752, 7.114, 9.902], [9.308, 1.839, 7.917], [2.949, 5.116, 11.364], [9.929, 0.406, 10.294], [3.37, 3.526, 11.621], [0.666, 5.363, 5.46], [6.073, 1.426, 6.582], [3.725, 6.947, 6.765], [9.153, 5.271, 6.734], [5.13, 4.514, 8.574], [2.299, 4.913, 9.843], [8.602, 5.862, 12.52], [10.303, 4.247, 6.275], [4.221, 5.457, 6.308], [10.075, 3.411, 10.036], [0.789, 0.117, 9.497], [7.461, 10.465, 12.24], [6.292, 4.708, 9.675], [3.804, 10.355, 8.167], [5.968, 3.665, 10.858], [2.442, 7.147, 5.829], [4.506, 8.368, 6.528], [0.769, 9.697, 8.165], [0.193, 8.203, 6.066], [6.614, 9.471, 11.229], [6.514, 4.698, 16.937], [7.91, 7.113, 8.229], [4.909, 0.551, 9.117], [0.945, 9.922, 14.605], [7.689, 4.542, 8.8], [4.292, 1.839, 9.877], [3.37, 6.848, 8.362], [2.543, 8.581, 12.69], [8.796, 6.435, 10.989], [2.061, 4.876, 18.29], [0.897, 6.483, 24.102], [0.889, 2.481, 22.533], [0.897, 5.006, 22.718], [4.395, 1.229, 24.114], [7.108, 6.632, 18.776], [6.617, 2.804, 16.528], [2.646, 5.332, 24.534], [0.75, 2.736, 20.433], [6.228, 3.692, 20.806], [1.89, 5.431, 16.806], [6.144, 3.892, 23.008], [6.147, 0.081, 24.54], [0.893, 1.226, 24.113], [7.893, 10.259, 22.719], [2.715, 9.915, 17.217], [2.526, 3.653, 20.91], [9.696, 8.999, 20.874], [7.278, 2.134, 14.646], [6.115, 0.098, 18.93], [4.339, 3.861, 20.11], [7.895, 6.482, 24.104], [4.392, 7.73, 22.526], [0.895, 10.261, 22.712], [4.464, 7.675, 20.407], [2.644, 2.523, 24.488], [7.89, 2.482, 22.528], [4.894, 2.231, 15.605], [0.889, 9.176, 16.518], [6.147, 7.772, 24.481], [7.894, 1.23, 24.112], [4.396, 10.257, 22.725], [2.645, 3.89, 23.012], [0.84, 3.761, 18.633], [5.326, 7.053, 16.856], [3.789, 5.519, 14.424], [9.503, 1.838, 19.255], [6.145, 9.144, 23.009], [9.644, 9.147, 22.998], [2.828, 10.259, 19.197], [4.504, 8.834, 16.572], [8.817, 2.851, 16.467], [4.396, 6.477, 24.109], [2.639, 7.775, 24.479], [9.637, 2.526, 24.49], [7.891, 7.732, 22.519], [0.747, 7.468, 20.291], [2.701, 8.788, 20.738], [9.646, 5.337, 24.532], [4.394, 5.006, 22.718], [4.606, 5.79, 20.137], [9.645, 7.777, 24.469], [10.412, 2.216, 17.389], [4.392, 2.478, 22.529], [2.644, 9.143, 23.004], [7.845, 6.78, 16.135], [6.761, 2.067, 18.379], [1.915, 6.103, 19.381], [7.878, 9.317, 18.87], [7.982, 7.769, 20.198], [9.646, 0.082, 24.53], [6.145, 5.33, 24.532], [1.29, 0.92, 19.738], [7.106, 0.771, 20.536], [7.792, 2.528, 20.348], [2.64, 0.08, 24.533], [9.545, 3.614, 20.96], [7.894, 5.009, 22.716], [0.897, 7.731, 22.515], [6.142, 2.523, 24.483], [9.643, 3.894, 23.013], [9.578, 6.544, 20.143], [0.81, 8.745, 18.681], [9.066, 3.19, 14.382], [2.928, 2.169, 15.062], [4.31, 1.003, 19.474], [3.387, 0.213, 14.216], [1.699, 5.693, 14.666], [5.772, 10.381, 16.861], [9.534, 10.377, 12.217], [9.436, 4.442, 12.665], [9.957, 1.731, 13.086], [9.82, 5.049, 15.306], [1.615, 3.385, 14.023], [7.083, 5.572, 12.963], [10.194, 0.175, 17.143], [5.346, 8.814, 14.759], [5.816, 0.472, 14.098], [0.719, 3.138, 11.851], [1.566, 2.128, 16.499], [5.28, 6.783, 13.431], [4.563, 8.927, 18.779], [9.749, 10.236, 19.203], [2.714, 8.265, 15.293], [9.114, 6.915, 13.697]]}, "structure_after_r2SCAN": {"cell_angstrom": [10.5, 10.5, 30.0], "elements": "O Si O O O Si Si Si Si O O Si O O Si O O Si O O O Si O O O O O Si Si Si O O O O O Si O Si O Si O O O Si Si O O O Si Si O O Si O Si O O O O O O Si O O Si O O O O O O Si Hf O O Hf O Hf O Hf O O Hf O Hf O O O O O Hf Hf Hf O O Hf O O O Hf O Hf O Hf O O O O Hf Hf Hf Hf O Hf O O O Hf O O O O O Hf O Hf O O O O Hf O O O O Hf O O O O O Hf O O In In O O Th O In O O O O O O O Th Th O Th O In O O", "tags": "0001011010000111101011011110001101000101110000011001111010000110010101112222112111222211111122212211222211112211122221122121221111122111212222111111111111111111111111", "positions_angstrom": [[9.705, 2.914, 5.542], [5.353, 4.503, 6.953], [2.316, 9.972, 6.066], [4.948, 1.603, 12.438], [0.91, 6.389, 7.882], [9.124, 6.019, 15.346], [2.19, 9.019, 14.134], [0.956, 6.766, 6.283], [6.525, 5.68, 17.152], [6.154, 0.969, 8.148], [7.594, 1.298, 5.98], [10.492, 2.656, 8.692], [0.578, 3.699, 7.597], [7.661, 8.53, 10.399], [4.671, 2.59, 11.219], [1.62, 7.279, 10.291], [1.848, 9.886, 10.565], [9.18, 1.547, 6.318], [5.524, 10.047, 10.184], [6.654, 5.392, 6.573], [3.929, 6.018, 11.526], [1.432, 8.482, 11.331], [1.204, 1.643, 9.07], [5.946, 7.74, 20.89], [5.629, 8.576, 12.251], [1.454, 5.035, 12.243], [10.342, 6.887, 16.006], [7.882, 5.614, 7.579], [3.874, 9.891, 6.603], [2.011, 6.292, 9.068], [3.286, 3.184, 18.37], [6.353, 6.202, 10.203], [5.508, 2.968, 6.436], [-0.066, 8.514, 11.884], [10.183, 0.298, 5.969], [0.75, 9.684, 6.532], [4.953, 0.424, 5.9], [7.763, 6.997, 9.926], [9.308, 1.839, 7.917], [2.787, 4.96, 11.309], [10.02, 0.48, 10.416], [3.3, 3.414, 11.573], [0.666, 5.363, 5.46], [6.073, 1.426, 6.582], [3.725, 6.947, 6.765], [9.153, 5.271, 6.734], [5.13, 4.514, 8.574], [2.242, 4.86, 9.761], [8.546, 5.563, 12.509], [10.303, 4.247, 6.275], [4.221, 5.457, 6.308], [10.054, 3.392, 10.033], [0.812, 0.108, 9.513], [7.353, 10.377, 12.2], [6.278, 4.653, 9.685], [3.804, 10.355, 8.167], [5.934, 3.589, 10.857], [2.442, 7.147, 5.829], [4.506, 8.368, 6.528], [0.769, 9.697, 8.165], [0.193, 8.203, 6.066], [6.536, 9.362, 11.199], [6.315, 4.097, 16.822], [7.91, 7.113, 8.229], [4.909, 0.551, 9.117], [0.7, 9.391, 14.638], [7.689, 4.542, 8.8], [4.266, 1.804, 9.866], [3.37, 6.848, 8.362], [2.394, 8.323, 12.668], [8.761, 6.244, 11.014], [1.897, 4.05, 18.242], [0.686, 5.556, 24.11], [0.678, 1.554, 22.542], [0.686, 4.079, 22.726], [4.184, 0.302, 24.123], [6.845, 5.901, 18.723], [6.426, 2.187, 16.584], [2.436, 4.406, 24.543], [0.562, 1.915, 20.434], [6.02, 2.839, 20.863], [1.807, 4.55, 16.725], [5.934, 2.965, 23.016], [5.936, -0.846, 24.549], [0.683, 0.299, 24.122], [7.682, 9.333, 22.728], [2.545, 9.288, 17.302], [2.334, 2.806, 20.915], [9.486, 8.153, 20.868], [7.073, 1.626, 14.664], [5.908, -0.626, 18.968], [4.147, 2.975, 20.118], [7.685, 5.555, 24.113], [4.181, 6.803, 22.535], [0.684, 9.334, 22.721], [4.272, 6.811, 20.394], [2.433, 1.596, 24.497], [7.68, 1.556, 22.537], [4.698, 1.68, 15.647], [0.729, 8.62, 16.545], [5.937, 6.845, 24.49], [7.684, 0.304, 24.121], [4.185, 9.33, 22.734], [2.434, 2.964, 23.021], [0.677, 2.947, 18.618], [5.2, 6.508, 16.728], [3.702, 5.277, 14.301], [9.339, 1.058, 19.255], [5.934, 8.217, 23.018], [9.434, 8.22, 23.007], [2.644, 9.451, 19.297], [4.345, 8.282, 16.568], [8.584, 2.277, 16.514], [4.185, 5.55, 24.118], [2.428, 6.848, 24.488], [9.427, 1.6, 24.499], [7.68, 6.805, 22.528], [0.549, 6.659, 20.241], [2.507, 7.902, 20.762], [9.436, 4.41, 24.54], [4.184, 4.079, 22.727], [4.391, 4.924, 20.143], [9.435, 6.851, 24.478], [10.143, 1.514, 17.367], [4.181, 1.552, 22.538], [2.433, 8.216, 23.013], [7.726, 6.209, 16.129], [6.526, 1.424, 18.46], [1.724, 5.305, 19.3], [7.659, 8.509, 18.865], [7.77, 6.956, 20.163], [9.436, -0.844, 24.538], [5.935, 4.404, 24.541], [1.101, 0.085, 19.85], [7.04, -0.061, 20.504], [7.613, 1.74, 20.357], [2.43, -0.846, 24.542], [9.353, 2.788, 20.972], [7.684, 4.083, 22.725], [0.687, 6.805, 22.524], [5.931, 1.596, 24.492], [9.433, 2.967, 23.022], [9.382, 5.749, 20.027], [0.652, 8.026, 18.701], [8.796, 2.788, 14.389], [2.73, 1.782, 15.15], [4.111, 0.243, 19.576], [3.13, -0.146, 14.207], [1.621, 5.248, 14.652], [5.598, 9.785, 16.958], [9.399, 10.186, 12.214], [9.252, 4.078, 12.628], [9.864, 1.448, 13.189], [9.675, 4.494, 15.304], [1.613, 3.033, 13.971], [7.002, 5.412, 12.929], [9.91, -0.536, 17.168], [5.129, 8.442, 14.736], [5.545, 0.092, 13.952], [0.584, 2.817, 11.843], [1.229, 1.376, 16.372], [5.14, 6.58, 13.302], [4.376, 8.172, 18.811], [9.509, 9.456, 19.228], [2.549, 7.827, 15.256], [9.154, 6.49, 13.754]]}, "run_times": ["melt and quench of 2 cells with the learned potential PET-MAD, 64 runs (166 atoms): 2,127 to 7,478 s each on 4 vCPUs (AMD EPYC, Intel Xeon).", "r²SCAN relaxation, 128 runs (166 atoms): 109 to 1,569 s each on 16 vCPUs (AMD EPYC, Intel Xeon).", "HSE06 single point, 4 runs (166 atoms): 486 to 1,029 s each on 16 vCPUs (AMD EPYC, Intel Xeon)."]}